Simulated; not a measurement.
{"formula": "MgMnGe2O6", "space_group": "C2/c", "property": "dielectric response", "method": {"name": "r²SCAN+U (U = 1.7 eV on Mn) finite displacements for the vibrations and the Born charges, by forces and Berry phases, and HSE06 perturbation theory for the electronic permittivity, at 0 K, in its magnetic order", "program": "dft", "known_error": "In our tests of this method on magnetic insulators in which HSE06 gave a value, most of them with a U, the electronic permittivity was typically 5% from the measured one (12 crystals, whose mean errors reached 10%), and the static one typically 7% (15, many measured at room temperature, whose mean errors reached 21%)."}, "notes": ["Perturbation theory here doesn't take r²SCAN with spin, so the electronic permittivity is HSE06's, on the same structure.", "The indices and the reflectance, at normal incidence, hold well below the gap and above the vibrations, and the polarisability is by Clausius and Mossotti's relation. A single permittivity is a mean over directions, and the single index and the reflectance follow from the mean electronic permittivity. The principal indices are listed lowest first, and the birefringence is their spread.", "Tensors have x along a and y in the plane of a and b, and a Born tensor is that of the atom at its site's listed position, with a row for each direction of the field. An element's sites are numbered in the structure's order.", "The listed frequencies are harmonic, at Γ and transverse, with each degenerate set given once. Stability away from Γ wasn't calculated.", "The remaining notes are on the crystal's structure and ground state.", "In our tests on oxides of divalent Mn or Ni, the gap in r²SCAN with a U was mostly too narrow, by up to 1.8 eV.", "r²SCAN+U can choose the wrong magnetic order, or give one to a crystal that really has none."], "caution": "The crystal's structure or ground state is in some doubt; see the notes after the results.", "values": {"static_permittivity": 8.92, "electronic_permittivity": 3.32, "ionic_permittivity": 5.6, "refractive_index": 1.82, "principal_refractive_indices": [1.804, 1.82, 1.846], "birefringence": 0.041, "reflectance_below_the_gap": 0.085, "electronic_polarisability_Å3_per_formula_unit": 11.9, "static_permittivity_tensor": [[9.96, 0, -0.42], [0, 8.68, 0], [-0.42, 0, 8.13]], "electronic_permittivity_tensor": [[3.31, 0, 0.07], [0, 3.31, 0], [0.07, 0, 3.36]], "born_charges_e": [{"site": "Mg", "mean": 2.25, "tensor": [[2.3, 0, -0.04], [0, 2.17, 0], [0.01, 0, 2.29]]}, {"site": "Mn", "mean": 2.47, "tensor": [[2.46, 0, 0.15], [0, 2.7, 0], [0.19, 0, 2.25]]}, {"site": "Ge", "mean": 3.26, "tensor": [[3.2, -0.23, 0.1], [0.12, 3.1, -0.31], [0.08, 0.26, 3.49]]}, {"site": "O1", "mean": -1.79, "tensor": [[-1.69, 0.5, -0.22], [0.42, -1.98, 0.29], [-0.2, 0.12, -1.71]]}, {"site": "O2", "mean": -1.92, "tensor": [[-2.36, 0.12, -0.27], [0, -1.69, -0.02], [-0.24, -0.06, -1.71]]}, {"site": "O3", "mean": -1.91, "tensor": [[-1.54, 0.07, 0.34], [0.12, -1.87, 0.53], [0.26, 0.63, -2.34]]}], "infrared_active_frequencies_cm-1": [145, 166, 174, 201, 238, 248, 255, 266, 272, 291, 292, 314, 325, 355, 358, 381, 402, 450, 466, 530, 582, 676, 711, 739, 775, 841, 845], "permittivity_that_each_adds": [0.13, 0.1, 0.15, 0.31, 0.41, 1.04, 0.0, 0.26, 0.0, 0.0, 0.01, 0.0, 0.62, 0.05, 0.95, 0.37, 0.02, 0.04, 0.22, 0.21, 0.04, 0.18, 0.1, 0.27, 0.01, 0.05, 0.07], "other_optical_frequencies_cm-1": [99, 118, 143, 147, 167, 179, 193, 199, 244, 256, 271, 284, 290, 295, 318, 359, 374, 390, 397, 439, 446, 470, 556, 573, 675, 701, 764, 785, 828, 840], "highest_polar_longitudinal_frequency_cm-1": 894}, "structure": {"cell": {"a": 9.729, "b": 9.165, "c": 5.192, "beta": 100.08}, "sites": [["Mg", "4e", 0, 0.2272, 0.25], ["Mn", "4e", 0, 0.593, 0.25], ["Ge", "8f", 0.1977, 0.0935, 0.786], ["O", "8f", 0.1147, 0.2358, 0.6115], ["O", "8f", 0.1206, 0.4024, 0.1429], ["O", "8f", 0.1407, 0.0688, 0.0974]], "relaxed_in": "r²SCAN+U (U = 1.7 eV on Mn)", "starting_structure": "a calculated one from the Materials Project"}, "ground_state": {"method": "r²SCAN+U", "program": "dft", "energy_above_hull_meV_per_atom": 16, "magnetic_order": "antiferromagnetic"}, "notes_on_the_results": {"notes": ["Of the 5.60 that the ions add to the mean permittivity, 1.04 comes from the vibration at 248 cm⁻¹ (kinetic energy 51% O, 24% Ge, 14% Mn and 11% Mg), 0.95 from that at 358 cm⁻¹ (82% O and 12% Ge) and 0.62 from that at 325 cm⁻¹ (78% O and 11% Mn). The lowest vibration that adds 0.1 or more is at 145 cm⁻¹ (54% Mn, 25% Ge and 14% O), and adds 0.13. The polar vibrations' mean frequency, weighted by what each adds and taken over inverse squares, is 284 cm⁻¹.", "The lowest optical vibration's kinetic energy is 48% Ge, 33% Mn and 17% O, and the highest one's 84% O and 16% Ge.", "The structure's symmetry forbids piezoelectricity.", "For comparison, the crystal was relaxed again and calculated wholly in PBEsol, with a U of 3.9 eV on Mn. Its volume there is 0.5% larger. Its gap on the k-mesh is then 1.51 eV. That gives a mean electronic permittivity of 3.82 and a static one of 9.80, with the lowest vibration at 94 cm⁻¹. That relaxation, and any run in PBEsol with phonons or Berry phases, count in this record's times, but not in its values.", "The remaining notes are on the crystal's structure and ground state.", "The crystal lies 16 meV per atom above another structure of this formula, one built by analogy with a form of CaMgGe₂O₆, in space group C2/c too but with its atoms arranged differently."]}, "run_times": {"this_property": ["r²SCAN+U finite-difference Γ-point phonons with their ground state (20 atoms, 75 k-points, spin-polarised): 8.5 min on 16 vCPUs (AMD EPYC).", "r²SCAN+U single point with Berry-phase polarisation, 31 runs (20 atoms, 150 k-points, spin-polarised): 21 to 64 s each on 16 vCPUs, summing to 19 min.", "HSE06 single point (20 atoms, 24 k-points, spin-polarised): 52 s on 16 vCPUs (Intel Xeon).", "HSE06 DFPT permittivity and Born charges with their ground state (20 atoms, 24 k-points, spin-polarised): 16 min on 32 vCPUs (AMD EPYC).", "PBEsol+U single point (20 atoms, 48 k-points, spin-polarised): 22 s on 4 vCPUs (AMD EPYC).", "PBEsol+U single point (20 atoms, 196 k-points, spin-polarised): 21 s on 16 vCPUs (AMD EPYC).", "PBEsol+U relaxation (20 atoms, 48 k-points, spin-polarised, 5 steps): 15 s on 16 vCPUs (AMD EPYC).", "PBEsol+U single point with band energies, 2 runs (20 atoms, 196 k-points, spin-polarised): 19 s (bands at 15 k-points) and 36 s (bands at 97 k-points) on 16 vCPUs (AMD EPYC).", "PBEsol+U DFPT Γ-point phonons, permittivity and Born charges with their ground state (20 atoms, 75 k-points, further k-points of its own for the field's response, spin-polarised): 2.5 min on 16 vCPUs (AMD EPYC).", "Together these used 17 vCPU-hours."]}}